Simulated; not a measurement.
{"formula": "MnZrBr6", "space_group": "P-31c", "property": "magnetic ground state among collinear orders", "method": {"name": "r²SCAN+U+rVV10 (U = 1.7 eV on Mn)", "program": "dft", "known_error": "On oxides and halides with a U in our tests, it told rightly whether a magnet has a net moment or is an antiferromagnet in 158 of 184, missed measured ordered moments by 0.3 μB on average, and gave an order to 10 of 11 that really have none. Its competing phases and elements may have used any of our builds. Put on one zero, their energies agreed within 0.13 meV per atom in nine of ten, but about one magnetic run in fifty ended in another state."}, "notes": ["The moments are spins alone, and a site's is that within a sphere whose radius is about 0.4 of its atom's shortest bond.", "In our tests on five chlorides and bromides, the gap in r²SCAN with a U was up to 1.5 eV too narrow."], "caution": "Some of these results are doubtful; see the notes after them.", "values": {"magnetic_order": "antiferromagnetic", "kind_of_order_is_decided_in_this_method": true, "net_moment_μB_per_formula_unit": 0.0, "site_moments_μB": {"Mn": [4.55, -4.55]}, "list_of_orders": [{"order": "the ground state's order (spins opposed in all of the Mn–Mn pairs at 6.23 Å and none at 6.67 Å)", "energy_meV_per_magnetic_atom": -0.6}, {"order": "spins opposed in none of the Mn–Mn pairs at 6.23 Å and 2/3 at 6.67 Å", "energy_meV_per_magnetic_atom": -0.4}, {"order": "spins opposed in half of the Mn–Mn pairs at 6.23 Å and 2/3 at 6.67 Å", "energy_meV_per_magnetic_atom": -0.4}, {"order": "spins opposed in all of the Mn–Mn pairs at 6.23 Å and 2/3 at 6.67 Å", "energy_meV_per_magnetic_atom": -0.3}, {"order": "parallel spins", "energy_meV_per_magnetic_atom": 0}]}, "structure": {"cell": {"a": 6.669, "c": 12.454}, "sites": [["Mn", "2a", 0, 0, 0.25], ["Zr", "2c", "1/3", "2/3", 0.25], ["Br", "12i", 0.0175, 0.3394, 0.1272]], "relaxed_in": "r²SCAN+U+rVV10 (U = 1.7 eV on Mn)", "starting_structure": "a calculated one, made by putting other elements into a structure from the Materials Project or the Crystallography Open Database and relaxing it with the learned potential PET-OMat"}, "ground_state": {"method": "r²SCAN+U+rVV10", "program": "dft", "energy_above_hull_meV_per_atom": 0}, "notes_on_the_results": {"notes": ["By their coarse meshes of k-points, the list's energies can be several meV off.", "The lowest orders that were compared lie within 1 meV per magnetic atom of each other, so in this method the crystal would order only below about 10 K, if at all, unless other pairs of spins couple more strongly.", "Spins are opposed in all of the Mn–Mn pairs at 6.23 Å and in none at 6.67 Å. The spins form alternating (001) layers, 6.2 Å apart. With its spins parallel, the net moment is 5.00 μB per formula unit, which counts the spin outside the spheres too.", "This is the lowest state found from 11 collinear starts. The list's distances and energies, per Mn, are from rougher runs with fewer k-points, on the structure relaxed from parallel spins. With the full k-points, and relaxed only where that promised a gain, this state lies 0.6 meV per Mn below parallel spins. Relaxing this order promised next to no gain, so its structure is the one to which the parallel start relaxed. The list leaves out further states, from −0.3 up."]}}